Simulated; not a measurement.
{"formula": "AuSnTe3", "space_group": "P-1", "property": "Bader charges", "method": {"name": "r²SCAN+rVV10, with Bader's analysis of the density", "program": "our DFT code", "known_error": "In our tests on over 100 crystals, our DFT code's and VASP's mean charges of an element differed by 0.01 e in the median, and by about 0.3 e at most, in perchlorates, where our DFT code's match a calculation with all the electrons."}, "notes": ["Sites are numbered by element in the order of the structure's list, and are given only where an element's atoms differ by 0.05 e or more.", "A Bader charge is not an oxidation state: in a salt it's usually smaller, and in an alloy it also counts how the atoms share the space.", "Our own script averages the atoms' charges, and gives any maximum of the density on a bond between two like atoms of a non-metal or metalloid to those atoms.", "Electrons between the atoms, as in an electride, count as an atom's unless the density has a maximum there.", "The values leave out spin–orbit coupling.", "The remaining notes are on the crystal's structure and ground state.", "The crystal's structure is within 0.1 Å of space group C2/m."], "values": {"mean_charges_e": {"Au": -0.26, "Sn": 0.66, "Te": -0.13}, "charges_of_unlike_sites_e": {"Te1": -0.31, "Te2": -0.09, "Te3": 0.0}, "mean_basin_volumes_Å3": {"Au": 24.2, "Sn": 32.5, "Te": 35.0}}, "structure": {"cell": {"a": 4.124, "b": 6.464, "c": 13, "alpha": 82.36, "beta": 80.83, "gamma": 71.65}, "sites": [["Au", "2i", 0.2482, 0.3571, 0.1482], ["Sn", "2i", 0.4303, 0.7917, 0.3439], ["Te", "2i", 0.074, 0.4455, 0.3959], ["Te", "2i", 0.1188, 0.9265, 0.8408], ["Te", "2i", 0.3818, 0.356, 0.8714]], "relaxed_in": "r²SCAN+rVV10", "starting_structure": "a calculated one from the Alexandria database"}, "ground_state": {"method": "r²SCAN+rVV10", "program": "our DFT code", "energy_above_hull_meV_per_atom": 74, "magnetic_order": "none"}, "run_times": {"this_property": ["Our DFT code, r²SCAN+rVV10 single point with Bader charges (10 atoms, 288 k-points): 30 s on 16 vCPUs (AMD EPYC)."]}}